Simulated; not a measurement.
{"formula": "Y2MnIr4P3", "space_group": "P-4m2", "property": "barrier to an atom's migration", "of": {"atom": "Y", "mechanism": "interstitial", "path": "the easiest"}, "method": {"name": "a search for hops in the learned potential PET-OMat, which gave no path to be calculated in r²SCAN", "program": "UPET 0.3.1 and ASE 3.30", "known_error": "For self-interstitials in our tests, plain r²SCAN was within 0.06 eV of the measured barrier in four pure metals, and 0.8 eV above it in platinum."}, "notes": ["The search ran in the learned potential PET-OMat, in a supercell of 80 atoms that repeats every 11.4 Å, with the crystal's lattice held. The interstitial and its saddles were then relaxed again in a cell of 320 atoms (16.1 Å), whose energies are given.", "Within one search, any second potential only recalculates the energies, with no atom moved, and its figures aren't given here.", "The values leave out spin–orbit coupling.", "The remaining notes are on the crystal's structure and ground state.", "r²SCAN can give a metal moments that are too large, or that the real one lacks, and can choose the wrong order."], "caution": "Some of these results are doubtful; see the notes after them.", "values": {"barrier_eV": null}, "structure": {"cell": {"a": 4.037, "c": 9.913}, "sites": [["Y", "2g", 0, 0.5, 0.2515], ["Mn", "1a", 0, 0, 0], ["Ir", "1c", 0.5, 0.5, 0.5], ["Ir", "1d", 0, 0, 0.5], ["Ir", "2g", 0, 0.5, 0.8668], ["P", "1b", 0.5, 0.5, 0], ["P", "2g", 0, 0.5, 0.6379]], "relaxed_in": "r²SCAN", "starting_structure": "a calculated one from the Alexandria database"}, "ground_state": {"method": "r²SCAN", "program": "dft", "energy_above_hull_meV_per_atom": 46, "magnetic_order": "antiferromagnetic"}, "notes_on_the_results": {"notes": ["No barrier is given, since in the learned potential PET-OMat the extra Y takes a site of Ir and pushes that atom out, which would then move on in its place.", "The interstitial is at (0.00, 0.00, 0.48), with 5 Ir at 2.61 to 2.92 Å and 4 P at 2.63 to 2.73 Å (1 atom of Ir has moved 2.4 Å).", "Energies are counted from the interstitial's lowest form. The lowest hop is one of 5.71 Å along ⟨110⟩, with its saddle at 1.48 eV. Of 3 candidate hops, 1 was followed to a saddle.", "As the potential relaxes them, without DFT, the hops that it followed to a saddle cross the crystal in the ab plane at 1.48 eV, which fails a check and may be far off. That figure doesn't count as a value. Every barrier, place, length and energy here, but the perfect crystal's, comes from structures that the learned potential relaxed and DFT didn't."]}, "run_times": {"this_property": ["The learned potential PET-OMat, relaxations and nudged elastic bands for an interstitial's hops, then single points of the smaller cell in MACE-MPA-0 (81 atoms, at least 1 path, minima and saddles relaxed again with 321 atoms): 93 min on 16 vCPUs (AMD EPYC)."]}}